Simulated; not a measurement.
{"fragment": "cyclo[C(CH2CH3)CH2CH2CHCH]", "formula": "C7H11", "face": "NiAl(100)", "about": "Part of a network of reactions for the thermal atomic layer deposition of NiAl on itself. The slab was cut from the crystal at rev-vdW-DF2's lattice (a = 2.881 Å), and is 8.6 Å thick, with its lowest 57% of atoms held and Al outermost. In rev-vdW-DF2 its surface energy is 26% above that of the lowest face that was tried, (110), at chemical potentials midway between those of the film's equilibria with its two neighbouring solids. In rev-vdW-DF2's tests of this slab with Cl, CO and an adatom, a finer k-mesh than the energies' moved an energy of adsorption by up to 0.02 eV (1.4%), a wider cell (where the site was the same) by 0.007 eV (0.4%), and more held layers by 0.03 eV (1.9%), where the percentages are of those energies' mean size.", "method": "Plane-wave PAW DFT. rev-vdW-DF2 made the structures and vibrations, from starts that learned potentials proposed, and r²SCAN+rVV10, optB88-vdW and RPBE are single points on those structures. optB88-vdW is close kin to rev-vdW-DF2, so their agreement shows little, and RPBE has no dispersion, so it binds large fragments too weakly. A star marks what is adsorbed. Each fragment is alone in its cell on a clean face, where a film that grows is crowded and rough. Energies are electronic, with no zero-point energy unless they say so. The slab is Al48Ni36, with its lowest 48 atoms held, in a cell of 1.00 nm² by 27.5 Å, with a dipole correction. Its k-mesh is 2×2 shifted for structures and 3×3 shifted for energies, which are extrapolated from a Gaussian smearing of 0.2 eV. Each energy had a search for lower electronic states. rev-vdW-DF2's also tested for a magnet, and the other methods have spin only where it found one. Free molecules and solids were relaxed in rev-vdW-DF2 too, in cells and meshes of their own, and each method has one cutoff for them and the slab. Atoms count as bonded within 1.22 times the sum of their covalent radii plus 0.1 Å, and hollows of different stacking aren't told apart. Wavenumbers are with the slab held still, so by the reduced mass the stretch of a bond to one of its atoms is too low, by up to about half where that atom is much the lighter.", "search": "The learned potential PET-MAD relaxed 112 starts, which were made by docking it at random sites. It then tried 96 changes to the lowest. Another learned potential relaxed 144 more starts. DFT relaxed 4 of the proposed structures.", "known_errors": ["Against 9 binding energies of H, O and small molecules on Ru, Rh and Ir, derived from measurements, the mean absolute error was 0.33 eV (29% of the mean size) in rev-vdW-DF2, 0.49 (43%) in r²SCAN+rVV10, 0.33 (29%) in optB88-vdW and 0.29 (25%) in RPBE. In rev-vdW-DF2, all of them were too strong. RPBE's error is mostly that of NH₃ and two alkanes, which it binds too weakly or not at all. In rev-vdW-DF2, 7 differences between them of over 0.2 eV (0.61 on average) were 25% off, and 100% had the right sign. So rev-vdW-DF2 missed our pass mark (0.2 eV and 25%, with differences under 50% off and 85% right in sign). Trends between faces are barely tested. No measured case had a halogen, a precursor or a large ligand, or was on Mo or a compound.", "A random 75 early fragments were searched again, about three times as hard and from another seed. In rev-vdW-DF2 that found a state over 0.1 eV lower (3% of a mean formation energy) in 6 of them, by at most 0.8 eV. The larger ones among them had had about 50 to 65 starts on PET-MAD, where later ones have 112."], "formation_energy_eV": {"reaction": "7 CH4(g) → cyclo[C(CH2CH3)CH2CH2CHCH]* + 8.5 H2(g)", "rev-vdW-DF2": 4.32, "r²SCAN+rVV10": 5.04, "optB88-vdW": 4.22, "RPBE": 6.6, "range": "2.38 eV, 47% of their mean size (0.82 eV without RPBE)", "signs": "agree"}, "in_rev-vdW-DF2": {"bonded": "C to 1 Al (×3); H to 1 Al", "bonds_to_the_slab_Å": {"C8–Al(s)": [2.08], "C9–Al(s)": [2.02], "C11–Al(s)": [2.04], "H14–Al(s)": [1.97]}, "own_bonds_Å": {"C1–C5": 1.53, "C5–C8": 1.53, "C8–C9": 1.56, "C9–C11": 1.57, "C11–C13": 1.54, "C13–H14": 1.14, "C8–C16": 1.54, "C13–C16": 1.53}, "bader_charge_e": -2.09, "bader_charges_e": {"C1": 0.01, "C5": 0.04, "C8": -0.56, "C9": -0.63, "C11": -0.61, "C13": 0.02, "C16": 0.03}, "work_function_eV": {"clean": 4.22, "with_it": 3.99}, "largest_move_of_a_slab_atom_Å": 0.22, "poses_and_their_eV_above_it_on_the_structures_mesh": [["C to 1 Al (×3); H to 1 Al", 0.0], ["C to 1 Al (×3); H to 1 Al", 0.05], ["C to 1 Al (×3); H to 1 Al", 0.09]], "structure_Å": "C1 0.00 0.00 3.37; H2 -0.81 0.57 3.86; H3 0.83 -0.09 4.09; H4 0.36 0.60 2.52; C5 -0.49 -1.37 2.91; H6 -1.41 -1.26 2.30; H7 -0.81 -1.95 3.80; C8 0.54 -2.22 2.15; C9 0.02 -3.67 1.92; H10 -0.68 -3.94 2.74; C11 1.28 -4.61 1.98; H12 1.09 -5.45 2.67; C13 2.42 -3.74 2.53; H14 3.24 -3.50 1.77; H15 3.03 -4.24 3.30; C16 1.81 -2.42 3.00; H17 1.49 -2.55 4.06; H18 2.52 -1.58 2.98; Al(s) 0.81 -1.51 0.21; Al(s) -0.83 -3.85 0.10; Al(s) 1.59 -5.39 0.12; Al(s) 3.22 -3.05 -0.15"}, "run_times": ["a search for a fragment's poses with the learned potential PET-MAD (102 atoms): 465 s on 16 vCPUs (Intel Xeon).", "relaxations with a learned potential, and not DFT (102 atoms): 12 s on one shared H100.", "rev-vdW-DF2 relaxation of a slab, 5 runs (84 to 102 atoms): 51 to 137 s each on 16 vCPUs (AMD EPYC, Intel Xeon).", "rev-vdW-DF2 single point on a slab, with a search for lower electronic states, 3 runs (84 to 102 atoms): 37 to 780 s each on 16 vCPUs (AMD EPYC, Intel Xeon).", "r²SCAN+rVV10 single point on a slab, with a search for lower electronic states, 2 runs (84 to 102 atoms): 130 to 161 s each on 16 vCPUs (AMD EPYC).", "optB88-vdW single point on a slab, with a search for lower electronic states, 2 runs (84 to 102 atoms): 73 to 124 s each on 16 vCPUs (Intel Xeon).", "RPBE single point on a slab, with a search for lower electronic states, 2 runs (84 to 102 atoms): 44 to 98 s each on 16 vCPUs (Intel Xeon).", "rev-vdW-DF2 force constants of an adsorbate by finite differences in the DFT code, 3 runs (102 atoms): 481 to 766 s each on 16 vCPUs (AMD EPYC)."]}